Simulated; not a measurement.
{"formula": "LaAuZn2Ge", "space_group": "Imm2", "property": "plasma frequency and Fermi velocity", "method": {"name": "r²SCAN", "program": "The DFT code and BoltzTraP2 26.3.1", "known_error": "In our tests on 28 metals, its plasma frequencies missed the measured ones by 13% in the median and were mostly too high, most of all in the magnets Fe and FeSn, at 1.7 and 2.6 times the measured."}, "notes": ["BoltzTraP2 interpolated the bands from 320 irreducible k-points. The sums over the Fermi surface are at 300 K, without spin–orbit coupling. The plasma frequency is Drude's, unscreened. All electrons are taken to have one mean free path λ, which isn't calculated. Correlations that make electrons heavier are left out."], "structure": {"cell": {"a": 4.293, "b": 4.339, "c": 10.705}, "sites": [["La", "2a", 0, 0, 0], ["Au", "2b", 0, 0.5, 0.2499], ["Zn", "2a", 0, 0, 0.6187], ["Zn", "2b", 0, 0.5, 0.7476], ["Ge", "2a", 0, 0, 0.3882]], "relaxed_in": "r²SCAN", "starting_structure": "a calculated one from the Alexandria database"}, "values": {"plasma_frequency_eV": 4.93, "rms_fermi_velocity_1e5_m_per_s": 7.5, "resistivity_times_mean_free_path_1e-16_ohm_m2": 15.8, "lowest_plasma_frequency_eV": 4.71, "highest_plasma_frequency_eV": 5.29, "resistivity_times_mean_free_path_along_best_axis_1e-16_ohm_m2": 14.1, "resistivity_times_mean_free_path_along_worst_axis_1e-16_ohm_m2": 17.0}, "ground_state": {"method": "r²SCAN", "program": "dft", "energy_above_hull_meV_per_atom": 39, "magnetic_order": "none"}, "notes_on_the_results": {"notes": ["The plasma frequency is 5.29 eV along c, 4.78 along a and 4.71 along b, with a root mean square of 4.93. On their own k-mesh, these sums have 0.33 states per eV and atom at the Fermi level.", "The resistivity times λ is 14.1 × 10⁻¹⁶ Ω m² along c, 16.7 along a and 17.0 along b, with a harmonic mean of 15.8.", "The remaining notes are on the crystal's structure and ground state.", "The crystal lies 39 meV per atom above another structure of this formula, one built by analogy with a form of BaAuZn₂Ge, in space group I4mm."]}, "run_times": {"this_property": ["r²SCAN single point with band energies, 3 runs (5 atoms, 480 k-points): from 32 s (bands at 152 k-points) to 51 s (bands at 320 k-points) on 4 vCPUs (Intel Xeon), summing to 2.0 min.", "BoltzTraP2, band interpolation and Boltzmann transport, 2 runs (5 atoms, 3 bands): 7 s (152 irreducible k-points) and 8 s (320 irreducible k-points) on 4 vCPUs (AMD EPYC).", "Together these used 9.1 vCPU-minutes."]}}